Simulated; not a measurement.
{"formula": "AcCr(PO4)2", "space_group": "P-3", "property": "refractive index and optical absorption", "method": {"name": "r²SCAN+U by independent particles, moved to HSE06's gap, without excitons, local fields, phonons or spin–orbit coupling", "program": "dft", "known_error": "We have no test on magnets, and in our tests on 54 other crystals with direct gaps over 1.2 eV, it missed the refractive index measured below the gap by 3% on average."}, "notes": ["In a magnet one shift for all transitions is crude, and those within an ion's own shell, which colour many such crystals, are missing.", "The onsets share the error of HSE06's gap. In our tests on 44 magnetic insulators of 3d metals, HSE06 missed the measured gap, mostly an edge of absorption, by 0.7 eV on average, and was usually too wide.", "The remaining notes are on the crystal's structure and ground state.", "In our tests on oxides, the gap in r²SCAN with a U missed measured ones by 0.5 eV on average, and was about as often too wide as too narrow.", "r²SCAN+U can choose the wrong magnetic order, or give one to a crystal that really has none."], "caution": "The crystal's structure or ground state is in some doubt; see the notes after the results.", "structure": {"cell": {"a": 4.909, "c": 7.107}, "sites": [["Cr", "1a", 0, 0, 0], ["Ac", "1b", 0, 0, 0.5], ["P", "2d", "1/3", "2/3", 0.2375], ["O", "2d", "1/3", "2/3", 0.4545], ["O", "6g", 0.0735, 0.3391, 0.1759]], "relaxed_in": "r²SCAN+U (U = 1 eV on Cr)", "starting_structure": "a calculated one from the Alexandria database"}, "values": {"refractive_index_at_long_wavelengths": 1.77, "electronic_permittivity": 3.12, "refractive_index_at_589_nm": 1.79, "refractive_index_at_589_nm_by_polarisation": {"across c": 1.78, "along c": 1.8}, "birefringence_at_long_wavelengths": 0.018, "birefringence_at_589_nm": 0.019, "abbe_number": 58, "onset_of_direct_absorption_at_1_per_μm_eV": 5.49, "onset_above_band_gap_eV": 0.11, "onset_of_direct_absorption_at_10_per_μm_eV": 6.52, "direct_absorption_at_589_nm_per_μm": 0, "efficiency_of_an_ideal_solar_cell_0.5_μm_thick_by_direct_absorption_percent": 0.0}, "ground_state": {"method": "r²SCAN+U", "program": "dft", "energy_above_hull_meV_per_atom": 0, "magnetic_order": "ferromagnetic", "kind_of_order_is_decided_in_this_method": false}, "notes_on_the_results": {"notes": ["Every transition is moved up by 1.59 eV, which makes the least direct gap 5.44 eV, as in HSE06. The band gap in HSE06 is 5.38 eV, and without phonons nothing is absorbed between the two.", "The transition across r²SCAN+U's least direct gap, at L, is forbidden or nearly so: its Kane energy 2|p|²/m is under 0.01 eV. The first transition at that point whose mean Kane energy is 1 eV or more lies 2.58 eV higher.", "Some polarisation reaches 1 per μm at 5.47 eV, and at 5.60 eV all of them do, a spread of 0.13 eV. By axis, it is first reached at 5.47 eV across c and 5.60 eV along c.", "Up to 12 eV, the mean ε₂, smoothed by 0.1 eV, has 5 peaks, of which the lowest in energy and the most prominent are 0.29 at 5.7 eV, 1.4 at 6.8 eV, 2.5 at 8.1 eV and 2.6 at 9.6 eV.", "The remaining notes are on the crystal's structure and ground state.", "The magnetic order is undecided, since the lowest states are too close to rank with confidence.", "The gap depends on the order: in r²SCAN+U and on the same k-points, another state, with opposed spins and no net moment, has a gap that is 0.12 eV wider."]}, "run_times": {"this_property": ["HSE06 single point with band energies (12 atoms, 36 k-points, bands at 4 k-points, spin-polarised): 37 s on 16 vCPUs (Intel Xeon).", "r²SCAN+U single point with independent-particle optics, 2 runs (12 atoms, 288 k-points, spin-polarised): 27 s (1 k-point for the optics, 38 empty bands) and 61 s (51 empty bands, k·p interpolation between the k-points) on 16 vCPUs.", "Together these used 33 vCPU-minutes."]}}